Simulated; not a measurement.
{"formula": "AuGa", "space_group": "Cmcm", "property": "electric field gradients and quadrupole couplings", "method": {"name": "r²SCAN", "program": "dft", "known_error": "These runs use's own PAW data, which differ from the ground state's."}, "notes": ["The gradients are for atoms at rest. Vzz is the tensor's principal value of largest size. A coupling is the size of eQVzz/h, for the isotope's tabulated quadrupole moment Q (Stone, IAEA, INDC(NDS)-0833, 2021).", "Spin–orbit coupling is left out, which can move the gradients at and beside Au. In our tests it moved some heavy elements' by next to nothing, and Bi's in Bi₂Se₃ by over half."], "caution": "Some of these results are doubtful; see the notes after them.", "structure": {"cell": {"a": 3.23, "b": 9.33, "c": 4.93}, "sites": [["Au", "4c", 0, 0.0877, 0.25], ["Ga", "4c", 0, 0.809, 0.25]], "relaxed_in": "r²SCAN", "starting_structure": "a calculated one from the Alexandria database"}, "values": {"sites": {"Au": {"Vzz_1e21_V_per_m2": 25.9, "asymmetry": 0.51, "Vzz_axis": "along a", "isotope": "197Au", "quadrupole_coupling_size_MHz": 343, "highest_NQR_line_MHz": 179}, "Ga": {"Vzz_1e21_V_per_m2": -7.46, "asymmetry": 0.84, "isotope": "69Ga", "quadrupole_coupling_size_MHz": 30.8, "highest_NQR_line_MHz": 17.2}}}, "ground_state": {"method": "r²SCAN", "program": "dft", "energy_above_hull_meV_per_atom": 34, "magnetic_order": "none"}, "notes_on_the_results": {"notes": ["By Löwdin's projections in the DFT code, Au's d orbitals hold 9.60 electrons, and dxy + dx²−y² − (dxz + dyz)/2 − dz² is −0.10, with z along the axis of Vzz. These counts move charge from anions to cations, so they compare only between sites with like neighbours, and to about 0.03 electron. A positive imbalance makes Vzz more positive, but uneven p orbitals, which aren't counted, often outweigh it.", "The gradient at Au is less sure than the known error says. Those of linear gold(I) were 11 to 38% too small, and those of square-planar gold(III) up to 1.9 mm/s off, most of all where the measured one is near zero.", "At Ga, a coarser mesh of k-points may change the gradient by up to a quarter, or by 0.04 × 10²¹ V/m² where it is small.", "Where the asymmetry is near 1, Vzz's sign and axis say little.", "The remaining notes are on the crystal's structure and ground state.", "The crystal's relaxation began in space group P2_1/m with 4 atoms in the primitive cell, and ended within 0.03 Å of the higher symmetry of space group Cmcm.", "The crystal lies 34 meV per atom above another structure of this formula, a measured one (COD 9008926) in space group Pnma."]}, "run_times": {"this_property": ["r²SCAN single point with electric field gradients (4 atoms, 13,440 k-points): 88 s on 16 vCPUs (Intel Xeon).", "r²SCAN single point with electric field gradients on a coarser k-mesh as a check (4 atoms, 5,184 k-points): 62 s on 4 vCPUs (Intel Xeon).", "r²SCAN single point (4 atoms, 2,940 k-points): 12 s on 16 vCPUs (Intel Xeon).", "Together these used 31 vCPU-minutes."]}}